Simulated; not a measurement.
{"formula": "La4BiNTe", "space_group": "Cmcm", "property": "Bader charges", "method": {"name": "r²SCAN+rVV10, with Bader's analysis of the density", "program": "our DFT code", "known_error": "In our tests on over 100 crystals, our DFT code's and VASP's mean charges of an element differed by 0.01 e in the median, and by about 0.3 e at most, in perchlorates, where our DFT code's match a calculation with all the electrons."}, "notes": ["Sites are numbered by element in the order of the structure's list, and are given only where an element's atoms differ by 0.05 e or more.", "A Bader charge is not an oxidation state: in a salt it's usually smaller, and in an alloy it also counts how the atoms share the space.", "Our own script averages the atoms' charges, and gives any maximum of the density on a bond between two like atoms of a non-metal or metalloid to those atoms.", "Electrons between the atoms, as in an electride, count as an atom's unless the density has a maximum there.", "The values leave out spin–orbit coupling."], "caution": "The crystal's structure or ground state is in some doubt; see the notes after the results.", "values": {"mean_charges_e": {"La": 1.26, "Bi": -1.76, "N": -1.74, "Te": -1.55}, "charges_of_unlike_sites_e": {"La1": 1.13, "La2": 1.56, "La3": 1.19}, "mean_basin_volumes_Å3": {"La": 25.8, "Bi": 45.7, "N": 14.8, "Te": 42.0}}, "structure": {"cell": {"a": 6.656, "b": 18.408, "c": 6.721}, "sites": [["La", "4c", 0, 0.0696, 0.25], ["La", "4c", 0, 0.4201, 0.25], ["La", "8d", 0.25, 0.25, 0], ["Bi", "4c", 0, 0.6096, 0.25], ["N", "4c", 0, 0.2982, 0.25], ["Te", "4c", 0, 0.8894, 0.25]], "relaxed_in": "r²SCAN+rVV10", "starting_structure": "a calculated one from the Alexandria database"}, "ground_state": {"method": "r²SCAN+rVV10", "program": "our DFT code", "energy_above_hull_meV_per_atom": 85, "magnetic_order": "antiferromagnetic"}, "notes_on_the_results": {"notes": ["The remaining notes are on the crystal's structure and ground state.", "Only some starts reach its moments, and DFT often gives such a metal moments that the real one lacks, so this one's may not be real.", "Against the structure on which the magnetic orders were first compared, the lowest one's relaxation strains the crystal by up to 1.0% and shifts atoms by up to 0.07 Å."]}, "run_times": {"this_property": ["Our DFT code, r²SCAN+rVV10 single point with Bader charges (28 atoms, 120 k-points, spin-polarised): 3.3 min on 16 vCPUs (Intel Xeon)."]}}